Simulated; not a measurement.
{"step": "SiN* → N* + Si*", "face": "Al₃Sc(111)", "about": "Part of a survey of atoms and small clusters of C, B, Si and P, some with N or O, which a precursor or co-reactant might leave in the thermal atomic layer deposition of Al3Sc on itself. The slab was cut from the crystal at rev-vdW-DF2's lattice (a = 4.094 Å), and is 7.3 Å thick, with its lowest 50% of atoms held and Al and Sc outermost. In rev-vdW-DF2 it had the lowest surface energy of 9 endings of 5 low-index faces that aren't polar, each in its smallest cell, at chemical potentials midway between those of the film's equilibria with its two neighbouring solids. In rev-vdW-DF2's tests of this slab with Cl, CO and an adatom, a finer k-mesh than the energies' moved an energy of adsorption by up to 0.03 eV (2.3%), a wider cell (where the site was the same) by 0.04 eV (2.8%), and more held layers by 0.11 eV (7.6%), where the percentages are of those energies' mean size.", "method": "Plane-wave PAW DFT in our DFT code. rev-vdW-DF2 made the structures and vibrations, from starts that learned potentials proposed, and r²SCAN+rVV10, optB88-vdW and RPBE are single points on those structures. optB88-vdW is close kin to rev-vdW-DF2, so their agreement shows little, and RPBE has no dispersion, so it binds large fragments too weakly. A star marks what is adsorbed. Each fragment is alone in its cell on a clean face, where a film that grows is crowded and rough. Energies are electronic, with no zero-point energy unless they say so. The slab is Al48Sc16, with its lowest 32 atoms held, in a cell of 1.16 nm² by 22.5 Å, with a dipole correction. Its k-mesh is 2×2 shifted for structures and 3×3 shifted for energies, which are extrapolated from a Gaussian smearing of 0.2 eV. Each energy had a search for lower electronic states. rev-vdW-DF2's also tested for a magnet, and the other methods have spin only where it found one. Wavenumbers are with the slab held still, so by the reduced mass the stretch of a bond to one of its atoms is too low, by up to about half where that atom is much the lighter. Reactants and products are each at their lowest found, and apart, from runs that aren't among those timed here. Atoms count as bonded within 1.22 times the sum of their covalent radii plus 0.1 Å, and hollows of different stacking aren't told apart.", "search": "The learned potential PET-MAD began 18 scans and 40 guesses with the bonds half made, and refined the lowest, which it also tried at 24 other places. Another learned potential climbed from 32 copies of the lowest tops. DFT tried 3 of the lowest paths, and a lower one may exist. Moves between sites and conformers are taken to be faster than the step. One calculator jumped between all these structures, which is the likely cause of any warning on its trajectory's energy.", "known_errors": ["Against 15 barriers of small molecules on Ru, Rh, Ir and NiAl, derived from measurements (three are those of functionals that match molecular beams, one of them RPBE), the mean absolute error was 0.41 eV (46% of the mean size) in rev-vdW-DF2, 0.50 (55%) in r²SCAN+rVV10, 0.35 (39%) in optB88-vdW and 0.16 (18%) in RPBE. On average rev-vdW-DF2 put the 7 from the gas 0.56 eV (77%) too low, the 5 splittings on the surface 0.29 eV (31%) too low and the 3 recombinations 0.28 eV (22%) too high. In rev-vdW-DF2, 29 differences between them of over 0.2 eV (0.87 on average) were 58% off, and 86% had the right sign. So rev-vdW-DF2 missed our pass mark (0.2 eV and 25%, with differences under 50% off and 85% right in sign). RPBE met it. Trends between faces are barely tested. No measured case had a halogen, a precursor or a large ligand, or was on Mo or a silicide.", "No measured case had B, Si, P, a bare cluster or a C–C scission, and the error in an energy of formation grows with each atom.", "A random 162 steps were searched again on PET-MAD alone, about three times as hard and from another seed. In rev-vdW-DF2 its top was over 0.1 eV lower (about 14% of a typical barrier) in 24, and that much higher in 11. Only 10 of the lower ones were converged saddles that lead to the products, and those were at most 0.5 eV lower.", "As a test of the program alone, VASP made r²SCAN+rVV10 single points on the same structures for 1099 steps of smaller fragments without spin. Its barriers differed from our DFT code's by a mean 0.004 eV (0.6% of their mean size), and by at most 0.03."], "outcome": "The top is a saddle that was converged on DFT's forces, with a negative curvature along its mode. DFT relaxations from its two sides gave the structures before and after it. Those could stop at 0.05 eV/Å, so either may be a shelf and no true minimum.", "top_above_the_reactants_eV": {"rev-vdW-DF2": 0.86, "r²SCAN+rVV10": 0.9, "optB88-vdW": 0.83, "RPBE": 0.84, "range": "0.07 eV, 8% of their mean size (0.07 eV without RPBE)"}, "reaction_energy_eV": {"rev-vdW-DF2": -0.17, "r²SCAN+rVV10": -0.32, "optB88-vdW": -0.24, "RPBE": -0.18, "range": "0.15 eV, 66% of their mean size (0.15 eV without RPBE)", "signs": "agree"}, "rates": {"about": "By transition-state theory, at kT/h over the highest in free energy of the top and the two sides, with no tunnelling, diffusion or count of equivalent paths. Where two fragments meet, a constant is per site, and is to be multiplied by both coverages. The adsorbate's atoms vibrate harmonically on a rigid slab, with imaginary modes and those under 50 cm⁻¹ raised to that, which understates the entropy of what is loosely bound.", "°C": [200, 300, 400], "forward": {"rev-vdW-DF2_zero_point_change_to_the_top_eV": -0.02, "rev-vdW-DF2_prefactor_over_the_top_at_300_°C_per_s": "3.3e+12", "log10_rate_constant_per_s": {"rev-vdW-DF2": [3.6, 5.2, 6.3], "r²SCAN+rVV10": [3.2, 4.8, 6.0], "optB88-vdW": [3.9, 5.4, 6.5], "RPBE": [3.7, 5.3, 6.4], "range": [0.7, 0.6, 0.5], "range_without_RPBE": [0.7, 0.6, 0.5]}}, "backward": {"rev-vdW-DF2_zero_point_change_to_the_top_eV": -0.03, "rev-vdW-DF2_prefactor_over_the_top_at_300_°C_per_s": "6.5e+12", "log10_rate_constant_per_s": {"rev-vdW-DF2": [2.1, 4.0, 5.3], "r²SCAN+rVV10": [0.1, 2.3, 3.9], "optB88-vdW": [1.6, 3.6, 5.0], "RPBE": [2.2, 4.1, 5.4], "range": [2.1, 1.8, 1.5], "range_without_RPBE": [2.0, 1.7, 1.4]}}}, "in_rev-vdW-DF2": {"apart": {"SiN*": "N to 2 Al and 1 Sc; Si to 3 Al", "N*": "N to 2 Al and 1 Sc", "Si*": "Si to 3 Al"}, "along_the_path": {"before": {"eV_against_the_top_on_the_structures_mesh": -0.56, "parting_N1–Si2_Å": 1.75, "bonded": "N to 2 Al and 1 Sc; Si to 2 Al and 1 Sc"}, "top": {"eV_against_the_top_on_the_structures_mesh": 0.0, "parting_N1–Si2_Å": 2.37, "bonded": "N to 2 Al and 1 Sc; Si to 3 Al and 1 Sc"}, "after": {"eV_against_the_top_on_the_structures_mesh": -0.81, "parting_N1–Si2_Å": 3.64, "bonded": "N to 2 Al and 1 Sc; Si to 3 Al and 1 Sc"}}, "at_the_top": {"bonds_to_the_slab_Å": {"N1–Al(s)": [1.85, 1.91], "N1–Sc(s)": [2.01], "Si2–Al(s)": [2.46, 2.49, 2.69], "Si2–Sc(s)": [3.18]}, "own_bonds_Å": {"N1–Si2": 2.37}, "bader_charge_e": -2.84, "bader_charges_e": {"N1": -2.07, "Si2": -0.77}, "work_function_eV": {"clean": 4.43, "with_it": 4.5}, "d_band_centre_of_the_bonded_atoms_when_clean_eV": 1.95, "largest_move_of_a_slab_atom_Å": 0.62, "wavenumbers_cm-1": "151i 223 234 365 435 545", "structure_Å": "N1 0.00 0.00 0.93; Si2 -1.25 -1.96 1.37; Sc(s) -1.51 0.86 -0.08; Al(s) 1.55 0.94 0.52; Al(s) 0.36 -1.34 -0.38; Al(s) -1.64 -4.26 0.03; Al(s) -3.24 -1.48 -0.05"}}, "run_times": ["a search for a fragment's poses with the learned potential PET-MAD (66 atoms): 155 s on 16 vCPUs (Intel Xeon).", "a search for a step's saddles with the learned potential PET-MAD (66 atoms): 252 s on 16 vCPUs (AMD EPYC).", "rev-vdW-DF2 search for a saddle and its ends in our DFT code, with the learned potential PET-MAD choosing the steps, 2 runs (66 atoms): 201 to 297 s each on 16 vCPUs (AMD EPYC).", "rev-vdW-DF2 relaxation of a slab in our DFT code (64 atoms): 17 s on 16 vCPUs (AMD EPYC).", "rev-vdW-DF2 single point on a slab in our DFT code, with a search for lower electronic states, 3 runs (64 to 66 atoms): 12 to 217 s each on 16 vCPUs (AMD EPYC, Intel Xeon).", "r²SCAN+rVV10 single point on a slab in our DFT code, with a search for lower electronic states, 2 runs (64 to 66 atoms): 69 to 81 s each on 16 vCPUs (AMD EPYC).", "optB88-vdW single point on a slab in our DFT code, with a search for lower electronic states, 2 runs (64 to 66 atoms): 24 to 29 s each on 16 vCPUs (AMD EPYC).", "RPBE single point on a slab in our DFT code, with a search for lower electronic states, 2 runs (64 to 66 atoms): 25 to 57 s each on 16 vCPUs (AMD EPYC, Intel Xeon).", "searches for saddles and their ends with a learned potential, and not DFT (66 atoms): 11 s on one shared H100.", "rev-vdW-DF2 force constants of an adsorbate by finite differences in our DFT code (66 atoms): 168 s on 16 vCPUs (Intel Xeon)."]}